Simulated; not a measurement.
{"formula": "Co2O3", "space_group": "Pbca", "property": "spin–orbit splittings at the band edges", "method": {"name": "r²SCAN with spin–orbit coupling", "program": "dft", "known_error": "In our tests on 11 semiconductors with no atom heavier than tellurium, r²SCAN's split-off energies were typically 5% under the measured ones (in Carrier and Wei, arXiv:cond-mat/0403409), while its gaps are usually too narrow, and its spin splittings have had only one test against measurement (Sakano et al., arXiv:1205.3005)."}, "notes": ["The bands, and so the gap, were made self-consistent with spin–orbit coupling, with no atom moved.", "The crystal has an inversion, which with time reversal keeps every level twofold, so no band's spins are split.", "Coordinates of k are in the reciprocal axes of the conventional cell.", "The remaining notes are on the crystal's structure and ground state.", "In a compound of low-spin Fe, Co or Ni without moments, the gap in r²SCAN+U can be too wide as well as too narrow."], "caution": "The crystal's structure or ground state is in some doubt; see the notes after the results.", "structure": {"cell": {"a": 4.789, "b": 5.056, "c": 13.791}, "sites": [["Co", "8c", 0.0008, 0.1762, 0.0763], ["Co", "8c", 0.0004, 0.2462, 0.8235], ["O", "8c", 0.1425, 0.1139, 0.2027], ["O", "8c", 0.1509, 0.6617, 0.5513], ["O", "8c", 0.1966, 0.5331, 0.8764]], "relaxed_in": "r²SCAN+U (U = 2.3 eV on Co)", "starting_structure": "a guess, made by putting other elements into another crystal's structure, and relaxing or resizing it with learned potentials"}, "values": {"r²SCAN_gap_without_the_coupling_eV": 1.18, "r²SCAN_gap_with_the_coupling_eV": 1.18, "valence_top_at": "near k = (0.08, 0, 0)", "conduction_bottom_at": "Γ", "valence_spin_splitting_meV": 0, "valence_spin_splitting_coefficient_α_eV_Å": 0, "conduction_spin_splitting_meV": 0, "conduction_spin_splitting_coefficient_α_eV_Å": 0}, "measured": ["Measured on Co2O3 (phase not stated): band gap 1.8 eV (approximate value)."], "ground_state": {"method": "r²SCAN+U", "program": "dft", "energy_above_hull_meV_per_atom": 66, "magnetic_order": "none"}, "notes_on_the_results": {"notes": ["Without the coupling, neither edge is a threefold level that lies clear of the other bands, so no split-off energy is given.", "The remaining notes are on the crystal's structure and ground state.", "Another structure of this formula, one built by analogy with a form of Fe₂O₃, in space group R-3c, lies 22 meV per atom below the crystal."]}, "run_times": {"this_property": ["r²SCAN single point (40 atoms, 32 k-points): 24 s on 4 vCPUs (AMD EPYC).", "r²SCAN single point (40 atoms, 120 k-points): 18 s on 16 vCPUs (AMD EPYC).", "r²SCAN single point with band energies, 2 runs (40 atoms, 32 k-points): 11 s (bands at 11 k-points) and 18 s (bands at 58 k-points) on 16 vCPUs (AMD EPYC).", "r²SCAN+SOC single point with band energies (40 atoms, 32 k-points, with a search for the band edges over many further k-points): 37 s on 16 vCPUs (AMD EPYC).", "Together these used 24 vCPU-minutes."]}}